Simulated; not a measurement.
{"formula": "YbMg2RuH8", "space_group": "P-3m1", "property": "orbital make-up of the electronic states", "method": {"name": "r²SCAN, with Löwdin's projections of the states", "program": "our DFT code", "known_error": "In our tests on 61 crystals, our DFT code and VASP agreed within 0.05 eV on a centre and 1 point on a share nine times in ten, but another choice of orbitals often changes a share by 10 to 60% of itself, and typically moves a centre by 0.1 eV, or by 0.3 for an early metal's d and 0.7 for a metal's p."}, "notes": ["Our DFT code projects the states on free atoms' orbitals, made orthogonal by Löwdin's method, and our own script averages over energy, so counts and shares are approximate.", "A shell's centre is the mean energy of the middle 80% of its filled states, over all its element's atoms, and its marks are the means around their 10% and 90% points. Its count includes its share of the bonds, so a formally empty shell has one too.", "Energies are from the valence-band top, and states are counted down to −12 eV, or −17 for Yb 5d. A shell may have gaps between its marks, so its centre is a mean and needn't be a level. Weight in a distant band can pull a mark far out, and the centre too.", "The shares of the highest filled and the lowest empty state are means over any states that are degenerate with them. Those within 0.3 eV can differ, since a flatter band nearby can outweigh that state.", "The rest of the states lies in shells that aren't named, such as most elements' outer s, or in no orbital, as between the atoms. Most metals' empty p shells aren't projected on, so their neighbours' counts and shares take in part of that weight.", "The d shell of Yb is wide enough to take in part of the neighbours' states, so its weight in the filled states can be too high.", "These states are calculated without spin–orbit coupling, which would split Yb 4f, and could mix or swap the make-up of the band edges.", "The remaining notes are on the crystal's structure and ground state.", "r²SCAN binds trivalent Yb too weakly, by about 0.6 eV for each Yb atom beyond its usual error, and divalent YbCl₂ by 0.4, in our tests against measurement.", "r²SCAN puts ytterbium's filled 4f states too high, so the real gap may be much wider than r²SCAN's."], "structure": {"cell": {"a": 4.554, "c": 6.235}, "sites": [["Yb", "1a", 0, 0, 0], ["Mg", "2d", "1/3", "2/3", 0.3617], ["Ru", "1b", 0, 0, 0.5], ["H", "2d", "1/3", "2/3", 0.0576], ["H", "6i", 0.168, 0.832, 0.6655]], "relaxed_in": "r²SCAN", "starting_structure": "a calculated one from the Alexandria database"}, "values": {"filled_shells": {"Yb 5d": {"electrons_per_atom": 1.6, "centre_eV": -5.42, "lower_mark_eV": -8.6, "upper_mark_eV": -3.6}, "Yb 4f": {"electrons_per_atom": 13.9, "centre_eV": -0.17, "lower_mark_eV": -0.2, "upper_mark_eV": -0.1}, "Ru 4d": {"electrons_per_atom": 7.8, "centre_eV": -4.61, "lower_mark_eV": -7.7, "upper_mark_eV": -3.5}, "H 1s": {"electrons_per_atom": 1.3, "centre_eV": -5.96, "lower_mark_eV": -8.8, "upper_mark_eV": -3.8}}, "shares_within_0.3_eV_of_the_valence_band_top_percent": {"Yb 4f": 99}, "shares_within_0.3_eV_of_the_conduction_band_bottom_percent": {"Ru 4d": 37, "Yb 5d": 37, "H 1s": 13, "Yb 4f": 3, "the rest": 9}, "shares_of_the_highest_filled_state_percent": {"Yb 4f": 94, "H 1s": 5, "the rest": 1}, "shares_of_the_lowest_empty_state_percent": {"Ru 4d": 42, "Yb 5d": 39, "H 1s": 12, "the rest": 7}}, "ground_state": {"method": "r²SCAN", "program": "our DFT code", "energy_above_hull_meV_per_atom": 25, "magnetic_order": "none"}, "notes_on_the_results": {"notes": ["The remaining notes are on the crystal's structure and ground state.", "Spin–orbit coupling takes the ground state's density of states at the Fermi level from 0.00 to 1.75 per eV per atom."]}, "run_times": {"this_property": ["Our DFT code, r²SCAN single point with density of states (12 atoms, 486 k-points, 1,764-point k-mesh for the density of states): 12 s on 16 vCPUs (Intel Xeon)."]}}